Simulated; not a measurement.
{"formula": "Au", "space_group": "P6_3/mmc", "property": "orbital make-up of the electronic states", "method": {"name": "r²SCAN, with Löwdin's projections of the states", "program": "our DFT code", "known_error": "In our tests on 61 crystals, our DFT code and VASP agreed within 0.05 eV on a centre and 1 point on a share nine times in ten, but another choice of orbitals often changes a share by 10 to 60% of itself, and typically moves a centre by 0.1 eV, or by 0.3 for an early metal's d and 0.7 for a metal's p."}, "notes": ["Our DFT code projects the states on free atoms' orbitals, made orthogonal by Löwdin's method, and our own script averages over energy, so counts and shares are approximate.", "A shell's centre is the mean energy of the middle 80% of its filled states, over all its element's atoms, and its marks are the means around their 10% and 90% points. Its count includes its share of the bonds, so a formally empty shell has one too.", "Energies are from the Fermi level, and states are counted down to −12 eV. A shell may have gaps between its marks, so its centre is a mean and needn't be a level. Weight in a distant band can pull a mark far out, and the centre too.", "Densities of states are of both spins, and are converged to about 5%, except beside narrow peaks and in dips. Those at the Fermi level are averaged over about 0.1 eV, so beside a steep edge they take in its tail.", "These states are calculated without spin–orbit coupling, which would split Au 5d."], "caution": "Some of these results are doubtful; see the notes after them.", "values": {"filled_shells": {"Au 5d": {"electrons_per_atom": 9.8, "centre_eV": -4.24, "lower_mark_eV": -6.3, "upper_mark_eV": -2.3}}, "states_at_the_fermi_level_per_eV_per_atom": 0.28, "mean_states_per_eV_per_atom_in_ranges_from_the_fermi_level": {"−1.5 to 0 eV": 0.27, "−0.3 to 0 eV": 0.27, "0 to 0.3 eV": 0.29, "0 to 1.5 eV": 0.27}, "shares_at_the_fermi_level_percent": {"Au 5d": 30, "the rest": 70}, "states_at_the_fermi_level_per_eV_per_atom_of_its_element": {"Au 5d": 0.085}}, "structure": {"cell": {"a": 2.887, "c": 4.868}, "sites": [["Au", "2c", "1/3", "2/3", 0.25]], "relaxed_in": "r²SCAN", "starting_structure": "a calculated one from the Open Quantum Materials Database"}, "ground_state": {"method": "r²SCAN", "program": "our DFT code", "energy_above_hull_meV_per_atom": 4, "magnetic_order": "none"}, "notes_on_the_results": {"notes": ["Within 1.5 eV of the Fermi level the density of states, per eV and atom and averaged over about 0.1 eV, is highest (0.30) at +0.15 eV. Within 1.5 eV of the Fermi level it is lowest (0.25) at +1.15 eV.", "The rest of the states lies in shells that aren't named, such as most elements' outer s, or in no orbital, as between the atoms. At the Fermi level it is so large that the named shells are a poor description. Most metals' empty p shells aren't projected on, so their neighbours' counts and shares take in part of that weight.", "The remaining notes are on the crystal's structure and ground state.", "r²SCAN puts another form of this element lower, and its energy above the hull is measured from that."]}, "run_times": {"this_property": ["Our DFT code, r²SCAN single point with density of states (2 atoms, 1,372 k-points, 9,464-point k-mesh for the density of states): 9 s on 4 vCPUs (AMD EPYC)."]}}